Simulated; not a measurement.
{"formula": "Ba2In3Bi4", "space_group": "Cmce", "property": "electric field gradients and quadrupole couplings", "method": {"name": "r²SCAN+rVV10", "program": "dft", "known_error": "In our tests on 74 crystals, 83 quadrupole couplings of various elements lay typically 10% from the measured ones, and within 25% four times in five, though small ones can be far off."}, "notes": ["The gradients are for atoms at rest. Vzz is the tensor's principal value of largest size. A coupling is the size of eQVzz/h, for the isotope's tabulated quadrupole moment Q (Stone, IAEA, INDC(NDS)-0833, 2021, and for Bi arXiv:2503.19488). A site's number counts its element's sites in the structure's order. The gradients are calculated with harder PAW data than usual, which can change the gradients at elements other than Bi by about a tenth.", "Spin–orbit coupling is left out, which can move the gradients at and beside In and Bi. In our tests it moved some heavy elements' by next to nothing, and Bi's in Bi₂Se₃ by over half.", "At Ba, In1 and In2, a coarser mesh of k-points may change the gradient by up to a quarter, or by 0.04 × 10²¹ V/m² where it is small."], "caution": "Some of these results are doubtful; see the notes after them.", "structure": {"cell": {"a": 7.387, "b": 17.574, "c": 9.24}, "sites": [["Ba", "8f", 0, 0.1153, 0.4247], ["In", "4a", 0, 0, 0], ["In", "8e", 0.25, 0.2808, 0.25], ["Bi", "8e", 0.25, 0.4524, 0.25], ["Bi", "8f", 0, 0.1857, 0.05]], "relaxed_in": "r²SCAN+rVV10", "starting_structure": "a calculated one from the Alexandria database"}, "values": {"sites": {"Ba": {"Vzz_1e21_V_per_m2": -2.52, "asymmetry": 0.45, "isotope": "137Ba", "quadrupole_coupling_size_MHz": 14.4, "highest_NQR_line_MHz": 7.41}, "In1": {"Vzz_1e21_V_per_m2": 10.4, "asymmetry": 0.82, "isotope": "115In", "quadrupole_coupling_size_MHz": 195, "highest_NQR_line_MHz": 30.6}, "In2": {"Vzz_1e21_V_per_m2": 10.7, "asymmetry": 0.31, "isotope": "115In", "quadrupole_coupling_size_MHz": 199, "highest_NQR_line_MHz": 33.0}, "Bi1": {"Vzz_1e21_V_per_m2": 59.0, "asymmetry": 0.82, "Vzz_axis": "at 90° to its shortest bond (to In)", "isotope": "209Bi", "quadrupole_coupling_size_MHz": 602, "highest_NQR_line_MHz": 94.7}, "Bi2": {"Vzz_1e21_V_per_m2": 52.4, "asymmetry": 0.63, "Vzz_axis": "at 37° to its shortest bond (to In)", "isotope": "209Bi", "quadrupole_coupling_size_MHz": 535, "highest_NQR_line_MHz": 86.2}}}, "ground_state": {"method": "r²SCAN+rVV10", "program": "dft", "energy_above_hull_meV_per_atom": 24, "magnetic_order": "none"}, "notes_on_the_results": {"notes": ["By Löwdin's projections, Bi1's p orbital along the axis of Vzz holds 0.96 electrons, and the two across it 1.20 each on average; Bi2's p orbital along the axis of Vzz holds 0.97 electrons, and the two across it 1.20 each on average. These counts move charge from anions to cations, so they compare only between sites with like neighbours, and to about 0.03 electron. In our tests such counts followed large changes of a gradient, but not always those of about 10%.", "Where the asymmetry is near 1, Vzz's sign and axis say little."]}, "run_times": {"this_property": ["r²SCAN+rVV10 single point with electric field gradients, 2 runs (18 atoms, 800 eV cutoff): 89 s (320 k-points) and 3.9 min (160 k-points) on 16 vCPUs.", "r²SCAN+rVV10 single point (18 atoms, 160 k-points): 51 s on 16 vCPUs (Intel Xeon).", "Together these used 99 vCPU-minutes."]}}